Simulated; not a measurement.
{"guest": "S", "face": "CoSi₂(110)", "about": "S in place of Co, from the face inwards. That bears on whether it gathers at the face of a growing film of CoSi2, or is buried in it. The face was cut from the crystal with a = 5.35 Å, with Co and Si outermost.", "method": "Plane-wave PAW DFT in VASP 6.6.1, with its usual datasets at 450 eV. rev-vdW-DF2 made the structures, from the proposals of the learned potential PET-MAD. RPBE, BEEF-vdW and r²SCAN+rVV10 are single points on those, with all lengths scaled to each one's own lattice. The face is an ideal one, in a small cell with no other defect, and energies are electronic unless they say otherwise. The slab is Co24Si48, 9.5 Å thick with its lowest 24 atoms held, in a cell of 0.81 nm² by 23 Å. Its k-mesh is 2×2 shifted for structures and 4×4 shifted for energies, which are extrapolated from a Gaussian smearing of 0.2 eV, and have a dipole correction. The slab's runs have no spin, and each state was tested for a magnet from one start in rev-vdW-DF2. Against rev-vdW-DF2's, lengths are +0.7% in RPBE, +0.2% in BEEF-vdW, -0.7% in r²SCAN+rVV10. The guest is counted from H2S less H2, in the gas, and the atom that it replaces from ferromagnetic solid Co, which needn't be in equilibrium with this compound.", "search": "One Co atom was replaced in each of 3 of its planes. At each site, PET-MAD relaxed 32 starts up to 1.5 Å off the site, and DFT the lowest one or two that stayed within 2.4 Å of it and left the other atoms on theirs. Any structure in which whole planes of the film had slid was set aside, even if lower, since these values are for the unfaulted film. The guest may be lower between the atoms, on top of the face, or where a neighbour has filled the site, none of which is sought here, and nor is any barrier.", "known_errors": ["Our check against measurements, mostly quoted ones, had only lone atoms in pure metals, with no halogen and only two on a lattice site. It added the interstitials' zero-point energies. For the deepest H's energy against the enthalpy of solution in the bulk, in 14 cases (H), rev-vdW-DF2 was off by a mean 0.11 eV (24% of their mean size), and by 21% in the changes between them, which met our mark. The first figure is 42% in RPBE, 52% in BEEF-vdW and 23% in r²SCAN+rVV10. For the face's state against the deepest, beside the enthalpy of segregation, in 15 cases (C, S, Si and H), rev-vdW-DF2 was off by a mean 0.29 eV (23% of their mean size), and by 56% in the changes between them, which missed our mark. The first figure is 25% in RPBE, 25% in BEEF-vdW and 30% in r²SCAN+rVV10. Those on a lattice site were off by 0.70 eV (50%) and 0.75 eV (79%), against measurements that we had marked beforehand as weak.", "In random samples, the differences between a case's states and tops moved by a mean 0.01 eV (1% of their mean size) and at most 0.10 eV, in 174 cases, with two more k-points each way in rev-vdW-DF2. Lone atoms' formation energies then moved by a mean 0.01 eV (1% of their mean size) and at most 0.14 eV, in 171 cases. The Bader charges' grid wasn't tested.", "Our DFT code, a second code with its own datasets, differed on the energies between states and tops by a mean 0.02 eV (1% of their mean size) and at most 0.14 eV, in 122 cases, and in r²SCAN+rVV10 by a mean 0.02 eV (1% of their mean size) and at most 0.15 eV, in 122 cases. It didn't repeat the formation energies.", "On lattice sites, a larger slab moved those differences in rev-vdW-DF2 by a mean 0.11 eV (13% of their mean size) and at most 0.53 eV, in 18 cases, and the formation energies by a mean 0.09 eV (5% of their mean size) and at most 0.59 eV, in 20 cases.", "Between the atoms, a larger slab moved those differences in rev-vdW-DF2 by a mean 0.08 eV (4% of their mean size) and at most 0.37 eV, in 9 cases, and the formation energies by a mean 0.05 eV (4% of their mean size) and at most 0.20 eV, in 9 cases.", "With three times the starts, on the same potential, 1 of 119 states and 1 of 15 tops were new or over 0.05 eV lower."], "sites": [{"site_under_the_outermost_atoms_Å": 0.0, "the_guest_lies": "beside or over the vacancy, rather than in it", "formation_energy_eV": {"rev-vdW-DF2": -0.22, "RPBE": 0.28, "BEEF-vdW": -0.11, "r²SCAN+rVV10": -0.31, "range": "0.59 eV, 257% of their mean size", "signs": "differ"}, "energy_over_that_at_3.8_Å_eV": {"rev-vdW-DF2": -2.12, "RPBE": -2.16, "BEEF-vdW": -2.3, "r²SCAN+rVV10": -2.29, "range": "0.18 eV, 8% of their mean size", "signs": "agree"}, "in_rev-vdW-DF2": {"move_off_the_site_Å": 2.01, "height_over_the_clean_face's_outermost_atoms_Å": 1.43, "nearest_neighbours_Å": {"Si": [2.22, 2.22]}, "bader_charge_e": -1.13, "largest_move_of_a_film_atom_Å": 0.23, "it_and_its_neighbours_Å": "S 0.00 0.00 1.43; Si -1.28 1.11 -0.01; Si 1.47 -0.84 -0.01"}}, {"site_under_the_outermost_atoms_Å": 1.9, "the_guest_lies": "in the site", "formation_energy_eV": {"rev-vdW-DF2": 1.74, "RPBE": 2.4, "BEEF-vdW": 2.11, "r²SCAN+rVV10": 1.9, "range": "0.66 eV, 32% of their mean size", "signs": "agree"}, "energy_over_that_at_3.8_Å_eV": {"rev-vdW-DF2": -0.15, "RPBE": -0.04, "BEEF-vdW": -0.09, "r²SCAN+rVV10": -0.08, "range": "0.11 eV, of values near zero", "signs": "agree"}, "in_rev-vdW-DF2": {"move_off_the_site_Å": 0.18, "height_over_the_clean_face's_outermost_atoms_Å": -1.75, "nearest_neighbours_Å": {"Si": [2.49, 2.49, 2.54, 2.54, 2.54, 2.54, 2.6, 2.6]}, "bader_charge_e": -1.25, "largest_move_of_a_film_atom_Å": 0.38, "it_and_its_neighbours_Å": "S 0.00 0.00 -1.75; Si -0.79 -1.12 0.33; Si 0.79 1.12 0.33; Si -2.54 0.00 -1.81; Si -0.85 2.39 -1.81; Si 0.85 -2.39 -1.81; Si 2.54 0.00 -1.81; Si -0.82 -1.16 -3.92; Si 0.82 1.16 -3.92"}}, {"site_under_the_outermost_atoms_Å": 3.8, "the_guest_lies": "in the site", "formation_energy_eV": {"rev-vdW-DF2": 1.89, "RPBE": 2.44, "BEEF-vdW": 2.19, "r²SCAN+rVV10": 1.98, "range": "0.55 eV, 26% of their mean size", "signs": "agree"}, "in_rev-vdW-DF2": {"move_off_the_site_Å": 0.09, "height_over_the_clean_face's_outermost_atoms_Å": -3.71, "nearest_neighbours_Å": {"Si": [2.51, 2.51, 2.51, 2.51, 2.55, 2.55, 2.62, 2.62]}, "bader_charge_e": -1.26, "largest_move_of_a_film_atom_Å": 0.37, "it_and_its_neighbours_Å": "S 0.00 0.00 -3.71; Si 0.83 -2.37 -3.77; Si -0.83 2.37 -3.77; Si -2.51 0.00 -3.77; Si 2.51 0.00 -3.77; Si 0.82 1.16 -5.82; Si -0.82 -1.16 -5.82; Si 0.84 1.18 -1.52; Si -0.84 -1.18 -1.52"}}], "doubts": ["Some of these results are doubtful; see the notes after them."], "notes_on_the_results": {"doubts": ["The state at 1.9 Å isn't the lowest that was found. A structure with the guest over 2.4 Å from the site lies 1.11 eV lower, in rev-vdW-DF2 on the structures' mesh, and such structures weren't sought for themselves."]}, "run_times": ["rev-vdW-DF2 single points on a crystal at several volumes in VASP, 2 runs (2 to 3 atoms): 390 to 432 s each on 16 vCPUs (AMD EPYC).", "RPBE single points on a crystal at several volumes in VASP, 2 runs (2 to 3 atoms): 37 to 76 s each on 16 vCPUs (AMD EPYC).", "BEEF-vdW single points on a crystal at several volumes in VASP, 2 runs (2 to 3 atoms): 399 to 445 s each on 16 vCPUs (AMD EPYC).", "r²SCAN+rVV10 single points on a crystal at several volumes in VASP, 2 runs (2 to 3 atoms): 148 to 214 s each on 16 vCPUs (AMD EPYC).", "a search with the learned potential PET-MAD, 4 runs (72 atoms): 59 to 144 s each on 16 vCPUs (AMD EPYC, Intel Xeon).", "rev-vdW-DF2 relaxation of a slab in VASP, with the learned potential PET-MAD choosing the steps, 7 runs (72 atoms): 343 to 509 s each on 16 vCPUs (AMD EPYC, Intel Xeon).", "rev-vdW-DF2 single point on a slab in VASP, with Bader's charges by critic2, 4 runs (72 atoms): 562 to 645 s each on 16 vCPUs (AMD EPYC, Intel Xeon).", "RPBE, BEEF-vdW and r²SCAN+rVV10 single points on a slab in VASP, 4 runs (72 atoms): 2,186 to 2,529 s each on 16 vCPUs (AMD EPYC, Intel Xeon).", "rev-vdW-DF2 test for spin in VASP, 4 runs (72 atoms): 617 to 1,066 s each on 16 vCPUs (AMD EPYC, Intel Xeon).", "rev-vdW-DF2 relaxation of a molecule, and its single points in four functionals, in VASP, 2 runs (2 to 3 atoms): 132 to 206 s each on 16 vCPUs (AMD EPYC)."]}